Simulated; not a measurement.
{"formula": "Pb3Ga3Ge2SbO14", "space_group": "P321", "property": "Seebeck coefficient against doping and temperature", "of": {"carriers": "electrons"}, "method": {"name": "Boltzmann equation at a constant relaxation time, on HSE06's bands with spin–orbit coupling, as our own script fitted them to its levels and r²SCAN's", "program": "The DFT code and BoltzTraP2 26.3.1", "known_error": "In our only tests with gaps over 1 eV in r²SCAN, on three oxides and TiCoSb, whose gaps reach 2.2 eV, it fell short of all 14 measured coefficients, typically by a third."}, "notes": ["BoltzTraP2 interpolated the bands from 64 k-points that symmetry leaves distinct, and misses further points near the edges by about 3 meV.", "Each mass is that of one parabolic band with as many electrons and the same conductivity or Seebeck coefficient.", "The values without an axis are for grains of all orientations side by side.", "While one sign of carrier conducts, the coefficient depends on how the relaxation time changes with energy, and not on its length. The second set of values has scattering in proportion to the density of states, which in doped crystals missed measurements by more, nearly always falling short, and sometimes had the wrong sign.", "The highest power factor is sought among the dopings of 10¹⁷ to 10²¹ per cm³ that give the coefficient the carriers' own sign, and leave the Fermi level within 0.5 eV of the gap.", "Doping only moves the Fermi level in the static crystal's bands, which is crude at 10²¹ per cm³. Phonon drag and polarons are left out, and whether the crystal can be so doped or so heated isn't calculated.", "The remaining notes are on the crystal's structure and ground state.", "The gap in r²SCAN is typically 20 to 30% too narrow, by our tests.", "With spin–orbit coupling a gap in r²SCAN is usually too narrow, so it needn't be nearer the real one than the gap without."], "caution": "Some of these results are doubtful; see the notes after them.", "structure": {"cell": {"a": 8.465, "c": 5.126}, "sites": [["Pb", "3e", 0.4207, 0, 0], ["Ga", "3f", 0.7523, 0, 0.5], ["Ge", "2d", "1/3", "2/3", 0.4758], ["Sb", "1a", 0, 0, 0], ["O", "2d", "1/3", "2/3", 0.8114], ["O", "6g", 0.0903, 0.2164, 0.7692], ["O", "6g", 0.1655, 0.7041, 0.3308]], "relaxed_in": "r²SCAN", "starting_structure": "a calculated one from the Materials Cloud three-dimensional crystals database, as copied in the data set Massive Atomic Diversity"}, "values": {"net_doping_per_cm3": [1e+18, 1e+19, 1e+20, 1e+21], "seebeck_coefficient_microvolt_per_K": {"300 K": [-416, -225, -75, null], "600 K": [-507, -311, -134, null], "900 K": [-561, -364, -178, null]}, "seebeck_coefficient_with_scattering_by_density_of_states_microvolt_per_K": {"300 K": [-365, -180, -46, null], "600 K": [-455, -261, -92, null], "900 K": [-506, -310, -128, null]}, "seebeck_coefficient_by_axis_microvolt_per_K": {"a": {"300 K": [-416, -224, -74, null], "600 K": [-506, -310, -133, null], "900 K": [-560, -363, -177, null]}, "c": {"300 K": [-417, -225, -76, null], "600 K": [-508, -312, -136, null], "900 K": [-563, -366, -180, null]}}, "conductivity_over_relaxation_time_1e18_per_ohm_m_s": {"300 K": [0.05, 0.5, 4.7, null], "600 K": [0.048, 0.48, 4.6, null], "900 K": [0.046, 0.45, 4.4, null]}, "conductivity_over_relaxation_time_by_axis_1e18_per_ohm_m_s": {"a": {"300 K": [0.055, 0.54, 5.1, null], "600 K": [0.052, 0.52, 4.9, null], "900 K": [0.049, 0.49, 4.7, null]}, "c": {"300 K": [0.041, 0.41, 3.9, null], "600 K": [0.04, 0.4, 3.8, null], "900 K": [0.038, 0.38, 3.7, null]}}, "fermi_level_above_the_conduction_band_bottom_eV": {"300 K": [-0.06, 0.01, 0.13, null], "600 K": [-0.17, -0.05, 0.12, null], "900 K": [-0.31, -0.13, 0.09, null]}, "conductivity_mass_in_electron_masses": {"300 K": [0.56, 0.56, 0.6, null], "600 K": [0.59, 0.59, 0.62, null], "900 K": [0.62, 0.62, 0.65, null]}, "seebeck_mass_in_electron_masses": {"300 K": [0.55, 0.55, 0.56, null], "600 K": [0.55, 0.55, 0.56, null], "900 K": [0.56, 0.56, 0.57, null]}, "highest_power_factor_over_relaxation_time_1e10_W_per_m_K2_s": {"300 K": 3.0, "600 K": 8.2, "900 K": 14}, "doping_at_that_power_factor_per_cm3": {"300 K": 3e+19, "600 K": 1e+20, "900 K": 2e+20}, "seebeck_coefficient_at_that_power_factor_microvolt_per_K": {"300 K": -137, "600 K": -137, "900 K": -143}, "gap_of_these_bands_eV": 3.63}, "ground_state": {"method": "r²SCAN", "program": "dft", "energy_above_hull_meV_per_atom": 0, "magnetic_order": "none"}, "notes_on_the_results": {"notes": ["The bands are r²SCAN's, corrected by a fit to HSE06's own levels at 36 k-points. Near the edges the fit misses a point that is left out of it by about 4 meV, on average.", "The bands have a gap of 3.63 eV, against a gap of 2.86 eV in r²SCAN with spin–orbit coupling.", "Within 0.3 eV of their bottom, the conduction bands have minima at A (one valley). Valleys with a barrier of under 15 meV between them count as one.", "A null Seebeck coefficient at one doping is where the Fermi level would lie over 0.5 eV beyond the gap, which wasn't calculated."]}, "run_times": {"this_property": ["r²SCAN+SOC single point with band energies, 5 runs (23 atoms, 36 k-points): from 10 s (bands at 3 k-points) to 40 s (bands at 59 k-points) on 16 vCPUs (AMD EPYC), summing to 1.8 min.", "Gaussian-process model of a hybrid's correction to the bands, 3 runs: 1 to 2 s each on 4 vCPUs (Intel Xeon), summing to 5 s.", "HSE06+SOC single point with band energies, 5 runs (23 atoms, 16 k-points, bands at 6 k-points, light settings): 2.1 to 5.4 min each on 32 vCPUs, summing to 21 min.", "BoltzTraP2, band interpolation and Boltzmann transport (23 atoms, 10 bands, 64 irreducible k-points): 4 s on 4 vCPUs (Intel Xeon).", "BoltzTraP2, band interpolation and search for valleys (23 atoms, 10 bands, 64 irreducible k-points): 2 s on 4 vCPUs (Intel Xeon).", "Together these used 12 vCPU-hours."]}}